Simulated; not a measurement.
{"formula": "Ca2AsPO7", "space_group": "Cm", "property": "electric field gradients and quadrupole couplings", "method": {"name": "r²SCAN", "program": "dft", "known_error": "In our tests on 74 crystals, 83 quadrupole couplings of various elements lay typically 10% from the measured ones, and within 25% four times in five, though small ones can be far off."}, "notes": ["The gradients are for atoms at rest. Vzz is the tensor's principal value of largest size. A coupling is the size of eQVzz/h, for the isotope's tabulated quadrupole moment Q (Stone, IAEA, INDC(NDS)-0833, 2021). A site's number counts its element's sites in the structure's order.", "The remaining notes are on the crystal's structure and ground state.", "The gap in r²SCAN is typically 20 to 30% too narrow, by our tests."], "caution": "Some of these results are doubtful; see the notes after them.", "structure": {"cell": {"a": 6.946, "b": 9.217, "c": 4.781, "beta": 100.84}, "sites": [["Ca", "4b", 0, 0.1928, 0], ["As", "2a", 0.2847, 0, 0.5874], ["P", "2a", 0.7253, 0, 0.4142], ["O", "2a", 0.148, 0, 0.2635], ["O", "2a", 0.5294, 0, 0.5433], ["O", "2a", 0.8857, 0, 0.6808], ["O", "4b", 0.2276, 0.363, 0.2344], ["O", "4b", 0.2668, 0.1523, 0.7683]], "relaxed_in": "r²SCAN", "starting_structure": "a calculated one from the Open Quantum Materials Database"}, "values": {"sites": {"Ca": {"Vzz_1e21_V_per_m2": -2.5, "asymmetry": 0.95, "isotope": "43Ca", "quadrupole_coupling_size_MHz": 2.47, "highest_NQR_line_MHz": 0.478}, "As": {"Vzz_1e21_V_per_m2": 17.8, "asymmetry": 0.04, "Vzz_axis": "towards a neighbouring O", "isotope": "75As", "quadrupole_coupling_size_MHz": 134, "highest_NQR_line_MHz": 67.0}, "P": {"Vzz_1e21_V_per_m2": 5.9, "asymmetry": 0.09}, "O1": {"Vzz_1e21_V_per_m2": 13.5, "asymmetry": 0.11, "isotope": "17O", "quadrupole_coupling_size_MHz": 8.35, "highest_NQR_line_MHz": 2.5}, "O2": {"Vzz_1e21_V_per_m2": 16.2, "asymmetry": 0.02, "isotope": "17O", "quadrupole_coupling_size_MHz": 10.0, "highest_NQR_line_MHz": 3.01}, "O3": {"Vzz_1e21_V_per_m2": 9.15, "asymmetry": 0.14, "isotope": "17O", "quadrupole_coupling_size_MHz": 5.67, "highest_NQR_line_MHz": 1.69}, "O4": {"Vzz_1e21_V_per_m2": 8.96, "asymmetry": 0.3, "isotope": "17O", "quadrupole_coupling_size_MHz": 5.55, "highest_NQR_line_MHz": 1.64}, "O5": {"Vzz_1e21_V_per_m2": 13.7, "asymmetry": 0.11, "isotope": "17O", "quadrupole_coupling_size_MHz": 8.46, "highest_NQR_line_MHz": 2.53}}}, "ground_state": {"method": "r²SCAN", "program": "dft", "energy_above_hull_meV_per_atom": 25, "magnetic_order": "none"}, "notes_on_the_results": {"notes": ["By Löwdin's projections, As's p orbital along the axis of Vzz holds 0.64 electrons, and the two across it 0.66 each on average. These counts move charge from anions to cations, so they compare only between sites with like neighbours, and to about 0.03 electron. In our tests an imbalance of under 0.2 electron followed the gradient poorly.", "Where the asymmetry is near 1, Vzz's sign and axis say little."]}, "run_times": {"this_property": ["r²SCAN single point with electric field gradients (11 atoms, 288 k-points): 27 s on 4 vCPUs (AMD EPYC).", "r²SCAN single point (11 atoms, 288 k-points): 38 s on 4 vCPUs (AMD EPYC).", "Together these used 4.3 vCPU-minutes."]}}